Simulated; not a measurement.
{"formula": "Ca2LaSbO6", "space_group": "R-3", "property": "band gap", "method": {"name": "HSE06, without phonons or spin–orbit coupling, but for the values that name the coupling", "program": "dft", "known_error": "In our tests on crystals other than halides to which it gave 4 to 6 eV, HSE06 missed 14 measured band gaps by 0.4 eV on average, nearly always too narrow, and 28 edges of absorption by as much, either way."}, "notes": ["HSE06's band edges were sought on its k-mesh, at points where the ground state's bands lie at or near their edges, and where its own levels pointed to a narrower gap. So a place that symmetry doesn't fix is usually taken from those bands, and is only rough.", "The change that spin–orbit coupling makes to the gap is from HSE06 made self-consistent with it.", "Coordinates of k are in the reciprocal axes of the conventional cell."], "structure": {"cell": {"a": 5.932, "c": 14.24}, "sites": [["Ca", "6c", 0, 0, 0.2784], ["La", "3a", 0, 0, 0], ["Sb", "3b", 0, 0, 0.5], ["O", "18f", 0.0506, 0.4099, 0.2504]], "relaxed_in": "r²SCAN", "starting_structure": "a guess, made by putting other elements into a structure that a learned potential had relaxed, and scaling its cell"}, "values": {"band_gap_eV": 5.64, "gap_type": "indirect", "valence_top_at": "zone-boundary point k = (0.5, 0, 0.5)", "conduction_bottom_at": "Γ", "least_direct_gap_eV": 6.0, "least_direct_gap_at": "near k = (0, 0, 0.14)", "band_gap_with_spin_orbit_eV": 5.62, "least_direct_gap_with_spin_orbit_eV": 6.0}, "ground_state": {"method": "r²SCAN", "program": "dft", "energy_above_hull_meV_per_atom": 83, "band_gap_eV": 4.64, "band_gap_with_spin_orbit_eV": 4.64, "magnetic_order": "none"}, "notes_on_the_results": {"notes": ["The remaining notes are on the crystal's structure and ground state.", "The crystal lies 83 meV per atom above another structure of this formula, one from the Materials Project in space group Pc."]}, "run_times": {"this_property": ["HSE06 single point with band energies, 2 runs (10 atoms): 9 s (3×3×3 k-mesh, bands at 2 k-points) and 13 s (50 k-points, bands at 4 k-points) on 16 vCPUs (AMD EPYC).", "HSE06+SOC single point with band energies (10 atoms, 3×3×3 k-mesh, bands at 2 k-points): 43 s on 16 vCPUs (AMD EPYC).", "Together these used 17 vCPU-minutes."]}}